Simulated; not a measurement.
{"material": "amorphous SiO₂/largely crystalline HfO₂ with an oxide layer of 50% Ge and 50% Li, at 3.6×10¹⁴ cations/cm²", "family": "thinner and thicker dipole layers between amorphous silica and largely crystalline hafnia", "design": {"dopant": "Li", "codopant": "Ge", "share": 50, "cations": 4}, "added_cations_1e14_per_cm2": {"Ge": 1.81, "Li": 1.81}, "method": "Learned potentials made this structure. NEP89 quenched the two films, and PET-MAD relaxed them, and then, with every mass set to 25 u, melted the middle of the stack at 5000 K, held it at 3200 K for 4.5 ps, cooled it to 1400 K in 9 ps and then to 100 K, and relaxed it. r²SCAN at 500 eV (PAW, Γ point, dipole correction) then relaxed it for up to 12 steps, towards 0.12 eV/Å. Atoms tagged 0 stayed where the potentials put them, and those tagged 2 moved as one body. The undoped stacks' and crystalline oxides' values were calculated beforehand in the DFT code, with the same PAW files. A threshold shift is the vacuum step of a blank, which is the same stack with a layer of HfO₂, less this stack's. The blank's layer has as many cations as this one. What HSE06 adds to the blank is taken from a blank with eight. No cell was tested for whether bonds still join the silica to the hafnia.", "check_against_measurements": "At this dose the method failed its check. With La, Al and Y, mean shifts from the blank were 0.165 V off, where predicting no shift gives 0.166, though the three came out in the measured order. From the stack with no layer, which wasn't the check's zero, they were 0.05 V off. The measured values were interpolated or scaled from other doses, and the other elements and quantities are unchecked at this one. No measured shift was compared for Ge. No measured shift was compared for Li.", "limits": "There is no silicon channel, gate metal or fixed charge, and the layer was put at the interface by hand. The potentials have no explicit long-range electrostatics. PET-MAD's energies favour large dipoles more than r²SCAN's do, so it probably exaggerates differences between layers. The slab's free faces can set its gap. The melt's height is fixed by an assumed volume for each oxide, which the added thickness mostly repeats.", "note": "This is one small glass. Its step scatters from glass to glass by 0.6 to 1.2 V, depending on the layer, so only the mean of many is a prediction. A state's shares are as the DFT code divides it among the atoms, and another division would give other shares.", "zero_of_the_shifts": "The blank only adds HfO₂ to HfO₂, which should shift nothing, yet its vacuum step lies 0.21 ± 0.05 V from that of the stack with no layer, for an unknown cause. So the zero of these shifts is unsure by about that much, and those from the blank were mostly more negative than the measured ones.", "threshold_shift_of_all_cells_V": {"mean": -0.476, "standard_error": 0.076, "cells": 126, "mean_from_the_stack_with_no_layer": -0.257}, "r2SCAN": {"vacuum_step_hafnia_less_silica_eV": -1.838, "slab_gap_eV": 3.645, "highest_filled_state_shares": {"Si": 0.01, "O": 0.94, "Hf": 0.05, "Li": 0.0, "Ge": 0.0}, "lowest_empty_state_shares": {"Si": 0.0, "O": 0.39, "Hf": 0.6, "Li": 0.01, "Ge": 0.0}, "threshold_shift_V": 0.677, "largest_force_left_eV_per_angstrom": 0.102, "dopants": {"Ge": {"effective_coordination_number": 3.98, "oxygen_bond_angstrom": 1.743, "share_of_its_oxygens_on_Si": 0.62, "share_of_its_oxygens_on_Hf": 0.38}, "Li": {"effective_coordination_number": 2.86, "oxygen_bond_angstrom": 1.962, "share_of_its_oxygens_on_Si": 0.67, "share_of_its_oxygens_on_Hf": 0.5}}, "Si_O_Si_bridges": 39, "oxygens_on_one_Si": 19, "O_O_bonds": 0}, "structure_from_the_learned_potentials": {"cell_angstrom": [10.5, 10.5, 28.0], "elements": "Si Si O O Si O O Si O Si Si Si O O O O Si Si O O O O Si O O O O O Si O Si O O O O O Si O Si O Si O O O O O O O O O Si O Si Si Si Si O Si O O O O O Si Si O O O O O O Si O Hf O Hf O O O O O O O O O Hf O Hf Hf O O O O O O Hf Hf O Hf Hf O O O O O O Hf Hf O Hf Hf Hf O O Hf O Hf O O Hf O Hf O O Hf Hf O Hf O O O O O O Hf O O O O Hf O Hf O O Li Ge O O O Ge O Li O", "tags": "011000010001101000101101010110100101011010111000000101110001111011010101222121111121211212211212111121122221112122212222222212112221112211221111111111111", "positions_angstrom": [[4.136, 7.156, 6.603], [8.125, 0.609, 10.477], [8.542, 2.007, 11.177], [8.192, 3.64, 8.921], [0.783, 10.255, 6.255], [3.46, 0.611, 9.287], [5.888, 6.121, 8.821], [2.705, 9.644, 15.466], [10.328, 5.417, 8.2], [1.398, 2.364, 6.748], [1.23, 7.497, 6.174], [2.412, 4.631, 15.528], [0.316, 9.196, 12.499], [1.045, 3.868, 6.324], [3.614, 4.859, 11.176], [9.166, 0.664, 9.12], [3.33, 0.616, 7.679], [4.938, 7.411, 9.218], [2.198, 0.573, 14.99], [4.761, 0.127, 7.14], [9.135, 6.067, 16.506], [4.677, 7.421, 18.937], [5.347, 4.935, 7.799], [4.095, 0.865, 11.693], [4.253, 4.158, 8.708], [4.028, 4.309, 15.457], [7.31, 9.97, 7.356], [1.832, 5.86, 9.498], [1.149, 8.342, 11.434], [4.71, 5.647, 6.484], [8.802, 3.412, 10.406], [0.608, 2.029, 8.129], [0.932, 1.259, 5.619], [9.476, 0.991, 14.098], [3.703, 7.352, 8.162], [5.83, 3.031, 11.64], [5.804, 9.42, 7.424], [2.32, 3.228, 9.693], [6.868, 4.071, 12.369], [8.168, 1.87, 6.974], [0.983, 2.395, 9.714], [9.794, 10.191, 6.851], [4.651, 7.415, 10.795], [6.486, 0.763, 10.388], [4.113, 6.68, 13.42], [0.265, 6.257, 5.73], [1.03, 7.616, 7.803], [5.348, 8.243, 6.356], [2.071, 10.156, 7.273], [5.714, 8.797, 8.928], [7.937, 3.423, 7.348], [10.402, 3.432, 10.311], [8.584, 0.428, 7.598], [2.835, 0.371, 10.737], [2.949, 4.685, 9.68], [2.568, 7.117, 13.701], [6.418, 3.913, 7.171], [10.377, 4.962, 6.637], [2.784, 7.264, 5.746], [6.118, 5.512, 12.558], [2.352, 9.304, 10.895], [8.126, 4.486, 11.393], [9.199, 2.381, 16.371], [0.256, 6.779, 8.968], [5.69, 1.383, 11.726], [2.02, 6.02, 14.733], [2.973, 2.084, 7.05], [0.066, 7.694, 10.28], [0.846, 8.879, 5.404], [1.787, 7.103, 12.275], [8.918, 4.305, 6.393], [5.943, 7.257, 17.607], [3.442, 0.323, 22.532], [10.062, 7.321, 21.069], [5.928, 2.072, 20.769], [8.76, 5.695, 18.438], [5.926, 5.571, 20.776], [6.994, 0.076, 15.46], [1.374, 1.158, 10.714], [1.387, 3.468, 15.142], [2.058, 8.738, 16.678], [1.996, 10.423, 18.674], [0.677, 9.07, 20.776], [9.751, 3.9, 18.829], [0.675, 5.572, 20.782], [3.221, 5.892, 18.528], [7.328, 3.595, 13.829], [2.149, 2.072, 22.161], [8.298, 2.47, 18.11], [8.691, 3.82, 22.537], [8.652, 2.077, 20.573], [4.939, 5.928, 17.242], [9.7, 10.487, 18.959], [3.405, 2.078, 20.577], [7.199, 4.183, 18.121], [10.062, 3.821, 21.066], [5.743, 0.46, 16.898], [6.626, 7.12, 16.021], [0.594, 1.598, 15.684], [2.961, 1.777, 18.515], [5.927, 9.07, 20.773], [8.411, 9.855, 11.43], [7.232, 0.681, 18.37], [3.403, 9.069, 20.58], [3.44, 3.821, 22.535], [8.649, 5.57, 20.58], [2.148, 5.57, 22.166], [3.472, 9.089, 18.331], [8.688, 8.072, 14.26], [0.43, 9.172, 17.943], [2.148, 9.07, 22.164], [9.133, 9.713, 13.241], [8.691, 0.324, 22.527], [8.689, 7.321, 22.539], [7.397, 9.07, 22.162], [9.881, 7.392, 18.968], [10.065, 0.322, 21.06], [6.25, 3.82, 22.587], [3.4, 5.57, 20.579], [7.399, 2.072, 22.157], [3.44, 7.32, 22.534], [4.815, 0.322, 21.062], [6.252, 0.323, 22.587], [1.0, 3.82, 22.593], [5.241, 3.794, 17.028], [7.397, 5.57, 22.164], [2.123, 5.015, 17.13], [7.674, 1.786, 14.675], [1.002, 0.322, 22.587], [0.999, 7.323, 22.596], [6.249, 7.322, 22.589], [7.227, 7.065, 18.617], [4.524, 0.31, 18.921], [4.123, 9.797, 16.308], [4.811, 3.821, 21.061], [8.651, 9.067, 20.579], [4.197, 3.835, 18.815], [2.137, 7.522, 18.74], [0.677, 2.073, 20.773], [4.812, 7.319, 21.063], [6.511, 1.021, 13.083], [7.921, 9.282, 18.672], [8.844, 8.736, 17.017], [4.255, 1.984, 16.998], [0.598, 3.891, 17.394], [8.362, 7.493, 15.843], [2.705, 8.629, 14.213], [1.371, 2.228, 17.506], [0.129, 10.366, 16.46], [4.615, 6.056, 11.87], [6.024, 8.962, 17.686], [5.524, 6.134, 14.623], [6.635, 2.408, 16.444]]}, "structure_after_r2SCAN": {"cell_angstrom": [10.5, 10.5, 28.0], "elements": "Si Si O O Si O O Si O Si Si Si O O O O Si Si O O O O Si O O O O O Si O Si O O O O O Si O Si O Si O O O O O O O O O Si O Si Si Si Si O Si O O O O O Si Si O O O O O O Si O Hf O Hf O O O O O O O O O Hf O Hf Hf O O O O O O Hf Hf O Hf Hf O O O O O O Hf Hf O Hf Hf Hf O O Hf O Hf O O Hf O Hf O O Hf Hf O Hf O O O O O O Hf O O O O Hf O Hf O O Li Ge O O O Ge O Li O", "tags": "011000010001101000101101010110100101011010111000000101110001111011010101222121111121211212211212111121122221112122212222222212112221112211221111111111111", "positions_angstrom": [[4.136, 7.156, 6.603], [8.027, 0.576, 10.385], [8.44, 1.932, 11.158], [8.192, 3.64, 8.921], [0.783, 10.255, 6.255], [3.46, 0.611, 9.287], [5.888, 6.121, 8.821], [1.989, 9.462, 15.376], [10.328, 5.417, 8.2], [1.398, 2.364, 6.748], [1.23, 7.497, 6.174], [1.787, 4.462, 15.352], [-0.021, 9.076, 12.528], [1.045, 3.868, 6.324], [3.522, 4.829, 11.141], [9.166, 0.664, 9.12], [3.33, 0.616, 7.679], [4.938, 7.411, 9.218], [1.447, 0.352, 14.824], [4.761, 0.127, 7.14], [8.33, 5.95, 16.396], [3.84, 7.308, 18.813], [5.347, 4.935, 7.799], [3.995, 0.74, 11.665], [4.253, 4.158, 8.708], [3.403, 4.122, 15.328], [7.31, 9.97, 7.356], [1.808, 5.901, 9.485], [0.895, 8.359, 11.415], [4.71, 5.647, 6.484], [8.709, 3.365, 10.438], [0.608, 2.029, 8.129], [0.932, 1.259, 5.619], [8.934, 0.822, 14.054], [3.703, 7.352, 8.162], [5.662, 2.907, 11.583], [5.804, 9.42, 7.424], [2.235, 3.269, 9.612], [6.647, 3.952, 12.364], [8.168, 1.87, 6.974], [0.913, 2.427, 9.709], [9.794, 10.191, 6.851], [4.624, 7.403, 10.798], [6.394, 0.764, 10.217], [3.784, 6.567, 13.376], [0.265, 6.257, 5.73], [1.03, 7.616, 7.803], [5.348, 8.243, 6.356], [2.071, 10.156, 7.273], [5.714, 8.797, 8.928], [7.937, 3.423, 7.348], [10.314, 3.411, 10.365], [8.584, 0.428, 7.598], [2.725, 0.336, 10.695], [2.905, 4.699, 9.632], [2.213, 6.955, 13.575], [6.418, 3.913, 7.171], [10.377, 4.962, 6.637], [2.784, 7.264, 5.746], [5.894, 5.394, 12.606], [2.116, 9.318, 10.902], [7.953, 4.37, 11.454], [8.498, 2.195, 16.318], [0.256, 6.779, 8.968], [5.572, 1.26, 11.587], [1.536, 5.826, 14.48], [2.973, 2.084, 7.05], [-0.103, 7.719, 10.208], [0.846, 8.879, 5.404], [1.537, 7.044, 12.116], [8.918, 4.305, 6.393], [5.149, 7.144, 17.47], [2.542, 0.215, 22.431], [9.162, 7.213, 20.968], [5.028, 1.964, 20.668], [7.931, 5.569, 18.326], [5.026, 5.463, 20.675], [6.18, -0.035, 15.373], [1.326, 1.2, 10.698], [0.743, 3.313, 14.964], [1.259, 8.567, 16.545], [1.164, 10.317, 18.554], [-0.223, 8.962, 20.675], [8.941, 3.786, 18.719], [-0.225, 5.464, 20.681], [2.41, 5.777, 18.397], [6.95, 3.404, 13.841], [1.249, 1.964, 22.06], [7.512, 2.318, 18.024], [7.791, 3.712, 22.436], [7.752, 1.969, 20.472], [4.166, 5.813, 17.12], [8.865, 10.358, 18.847], [2.504, 1.97, 20.476], [6.406, 4.065, 18.051], [9.162, 3.713, 20.965], [4.967, 0.355, 16.824], [5.879, 7.007, 15.896], [-0.072, 1.458, 15.534], [2.17, 1.666, 18.415], [5.027, 8.962, 20.672], [8.223, 9.729, 11.226], [6.428, 0.54, 18.296], [2.503, 8.961, 20.479], [2.54, 3.713, 22.434], [7.749, 5.462, 20.479], [1.248, 5.462, 22.064], [2.621, 8.973, 18.251], [8.035, 7.997, 14.13], [-0.378, 9.054, 17.822], [1.248, 8.962, 22.063], [8.697, 9.582, 13.105], [7.791, 0.216, 22.426], [7.789, 7.213, 22.438], [6.497, 8.962, 22.06], [8.988, 7.31, 18.871], [9.165, 0.214, 20.959], [5.35, 3.712, 22.485], [2.5, 5.462, 20.478], [6.499, 1.964, 22.056], [2.539, 7.212, 22.433], [3.915, 0.214, 20.961], [5.352, 0.215, 22.486], [0.1, 3.712, 22.492], [4.506, 3.66, 16.977], [6.497, 5.462, 22.063], [1.416, 4.901, 16.921], [7.119, 1.59, 14.684], [0.102, 0.214, 22.486], [0.099, 7.215, 22.495], [5.349, 7.214, 22.488], [6.402, 6.933, 18.504], [3.693, 0.182, 18.844], [3.311, 9.722, 16.313], [3.911, 3.713, 20.96], [7.751, 8.959, 20.477], [3.376, 3.737, 18.732], [1.292, 7.381, 18.631], [-0.223, 1.965, 20.672], [3.912, 7.211, 20.962], [6.411, 0.77, 12.888], [7.123, 9.117, 18.549], [8.066, 8.635, 16.872], [3.509, 1.884, 16.934], [-0.206, 3.801, 17.186], [7.612, 7.396, 15.692], [2.282, 8.43, 14.184], [0.634, 2.154, 17.371], [-0.602, 10.269, 16.37], [4.466, 6.044, 11.859], [5.246, 8.834, 17.564], [4.974, 5.82, 14.624], [5.926, 2.289, 16.393]]}, "run_times": ["melt and quench of 2 cells with the learned potential PET-MAD, 64 runs (153 atoms): 1,897 to 5,195 s each on 4 vCPUs (AMD EPYC, Intel Xeon).", "r²SCAN relaxation, 127 runs (153 atoms): 91 to 842 s each on 16 vCPUs (AMD EPYC, Intel Xeon).", "HSE06 single point, 4 runs (153 atoms): 380 to 517 s each on 16 vCPUs (AMD EPYC)."]}